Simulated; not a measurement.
{"formula": "SrMgSbI", "space_group": "R-3m", "property": "orbital make-up of the electronic states", "method": {"name": "r²SCAN+rVV10, with Löwdin's projections of the states", "program": "our DFT code", "known_error": "In our tests on 61 crystals, our DFT code and VASP agreed within 0.05 eV on a centre and 1 point on a share nine times in ten, but another choice of orbitals often changes a share by 10 to 60% of itself, and typically moves a centre by 0.1 eV, or by 0.3 for an early metal's d and 0.7 for a metal's p."}, "notes": ["Our DFT code projects the states on free atoms' orbitals, made orthogonal by Löwdin's method, and our own script averages over energy, so counts and shares are approximate.", "A shell's centre is the mean energy of the middle 80% of its filled states, over all its element's atoms, and its marks are the means around their 10% and 90% points. Its count includes its share of the bonds, so a formally empty shell has one too.", "Energies are from the valence-band top, and states are counted down to −17 eV. A shell may have gaps between its marks, so its centre is a mean and needn't be a level. Weight in a distant band can pull a mark far out, and the centre too.", "The shares of the highest filled and the lowest empty state are means over any states that are degenerate with them. Those within 0.3 eV can differ, since a flatter band nearby can outweigh that state.", "The empty d shell of Sr is projected on for the shares, and not for the counts.", "The d shell of Sr is wide enough to take in part of the neighbours' states, so its weight in the filled states can be too high.", "These states are calculated without spin–orbit coupling, which would split I 5p and Sb 5p.", "The remaining notes are on the crystal's structure and ground state.", "The gap in r²SCAN+rVV10 is typically 20 to 30% too narrow, by our tests.", "With spin–orbit coupling a gap in r²SCAN+rVV10 is usually too narrow, so it needn't be nearer the real one than the gap without."], "caution": "Some of these results are doubtful; see the notes after them.", "values": {"filled_shells": {"Sb 5s": {"electrons_per_atom": 1.8, "centre_eV": -8.49, "lower_mark_eV": -9.0, "upper_mark_eV": -6.8}, "Sb 5p": {"electrons_per_atom": 5.0, "centre_eV": -1.53, "lower_mark_eV": -3.2, "upper_mark_eV": -0.5}, "I 5p": {"electrons_per_atom": 5.7, "centre_eV": -2.52, "lower_mark_eV": -3.2, "upper_mark_eV": -1.9}}, "shares_within_0.3_eV_of_the_valence_band_top_percent": {"Sb 5p": 85, "Sr 4d": 9, "I 5p": 3, "the rest": 3}, "shares_within_0.3_eV_of_the_conduction_band_bottom_percent": {"Sr 4d": 48, "Sb 5p": 5, "I 5p": 2, "Sb 5s": 1, "the rest": 44}, "shares_of_the_highest_filled_state_percent": {"Sb 5p": 87, "Sr 4d": 7, "I 5p": 4, "the rest": 2}, "shares_of_the_lowest_empty_state_percent": {"Sr 4d": 51, "Sb 5p": 5, "I 5p": 1, "Sb 5s": 1, "the rest": 42}}, "structure": {"cell": {"a": 4.714, "c": 44.465}, "sites": [["Sr", "6c", 0, 0, 0.0882], ["Mg", "6c", 0, 0, 0.3109], ["Sb", "6c", 0, 0, 0.376], ["I", "6c", 0, 0, 0.2044]], "relaxed_in": "r²SCAN+rVV10", "starting_structure": "a calculated one from the Alexandria database"}, "ground_state": {"method": "r²SCAN+rVV10", "program": "our DFT code", "energy_above_hull_meV_per_atom": 8, "magnetic_order": "none"}, "notes_on_the_results": {"notes": ["The rest of the states lies in shells that aren't named, such as most elements' outer s, or in no orbital, as between the atoms. At the conduction-band bottom it is so large that the named shells are a poor description. Most metals' empty p shells aren't projected on, so their neighbours' counts and shares take in part of that weight."]}, "run_times": {"this_property": ["Our DFT code, r²SCAN+rVV10 single point with density of states, 2 runs (8 atoms, 6×6×6 k-mesh, 14×14×14 k-mesh for the density of states): 46 to 51 s each on 16 vCPUs (Intel Xeon).", "Of these, the runs added for the analysis of the shells (methods run: r²SCAN+rVV10) used 12 vCPU-minutes.", "Of these, the runs added for the analysis of the band edges (methods run: r²SCAN+rVV10) used 14 vCPU-minutes.", "A calculation may also rest on runs that weren't added for it."]}}